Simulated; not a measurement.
{"formula": "HfO2", "space_group": "Pbcn", "property": "elastic stiffness", "method": {"name": "r²SCAN, from the stresses under strains of about 1% with the atoms relaxed, at 0 K", "program": "dft", "known_error": "In our tests of r²SCAN on semiconductors and insulators without moments, the bulk modulus was typically 6% from the measured one (167 crystals), and the shear modulus 4%, mostly too high (57)."}, "notes": ["The constants are the independent ones, in Voigt's notation, with x along a and y in the plane of a and b.", "The first three moduli are a polycrystal's, as Hill's means of Reuss's and Voigt's bounds, and they give the sound speeds and the Debye temperature. The hydrostatic bulk modulus is a single crystal's, in the limit of zero pressure. The minimum conductivity is Cahill's estimate of what vibrations alone would carry in the same solid fully disordered, at high temperature, and isn't the crystal's.", "An elastically stable crystal can still have unstable vibrations.", "The values leave out spin–orbit coupling.", "The remaining notes are on the crystal's structure and ground state.", "The gap in r²SCAN is typically 20 to 30% too narrow, by our tests."], "structure": {"cell": {"a": 4.904, "b": 5.741, "c": 5.223}, "sites": [["Hf", "4c", 0, 0.1779, 0.25], ["O", "8d", 0.2253, 0.1072, 0.5778]], "relaxed_in": "r²SCAN", "starting_structure": "a calculated one from the Alexandria database"}, "values": {"bulk_modulus_GPa": 191, "shear_modulus_GPa": 82.7, "young_modulus_GPa": 217, "poisson_ratio": 0.31, "elastically_stable": true, "elastic_constants_GPa": {"C11": 312, "C12": 174, "C13": 171, "C22": 264, "C23": 88.6, "C33": 319, "C44": 65.1, "C55": 110, "C66": 108}, "density_g_per_cm3": 9.51, "hydrostatic_bulk_modulus_GPa": 187, "bulk_modulus_bounds_GPa": [187, 196], "shear_modulus_bounds_GPa": [78.1, 87.4], "universal_anisotropy_index": 0.65, "bulk_over_shear_modulus": 2.31, "young_moduli_along_x_y_z_GPa": [153, 166, 225], "linear_compressibilities_along_x_y_z_per_TPa": [0.53, 2.74, 2.09], "longitudinal_sound_speed_km_per_s": 5.63, "transverse_sound_speed_km_per_s": 2.95, "mean_sound_speed_km_per_s": 3.3, "debye_temperature_K": 426, "minimum_lattice_thermal_conductivity_W_per_m_K": 1.2}, "measured": ["Measured on HfO2 (P21/c): Debye temperature 484 K (polycrystal, from elastic constants, from sonic-resonance elastic moduli).", "Measured on HfO2 (phase not stated): Poisson's ratio 0.2.", "Measured on HfO2 (phase not stated): Poisson's ratio 0.25 (bulk value).", "Measured on HfO2 (phase not stated): Young's modulus 220 GPa.", "Measured on HfO2 (monoclinic, P21/c): Young's modulus 246 GPa (ceramic, 298 K).", "Measured on HfO2 (PbCl2 type, Pnma): bulk modulus 340 GPa.", "Measured on HfO2 (tetragonal, P42/nmc): density 10.01 g/cm³ (theoretical density).", "Measured on HfO2 (phase not stated): density 10 g/cm³.", "Measured on HfO2 (phase not stated): density 10.108 g/cm³ (X-ray diffraction).", "Measured on HfO2 (P21/c): shear modulus 109.2 GPa (powder, sonic resonance at room temperature)."], "ground_state": {"method": "r²SCAN", "program": "dft", "energy_above_hull_meV_per_atom": 27, "magnetic_order": "none"}, "notes_on_the_results": {"notes": ["The remaining notes are on the crystal's structure and ground state.", "The crystal lies 27 meV per atom above another structure of this formula, a measured one (COD 1528988) in space group P2_1/c."]}, "run_times": {"this_property": ["r²SCAN relaxation in a fixed cell for the elastic constants, 6 runs (12 atoms, 128 k-points): from 11 s to 14 s (both of those: 5 steps) on 16 vCPUs (AMD EPYC), summing to 75 s.", "r²SCAN relaxation in a fixed cell for the elastic constants (12 atoms, 128 k-points, 1 step): 13 s on 4 vCPUs (AMD EPYC).", "Together these used 21 vCPU-minutes."]}}